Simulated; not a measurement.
{"formula": "CaAl2F8", "space_group": "C2/c", "property": "orbital make-up of the electronic states", "method": {"name": "r²SCAN, with Löwdin's projections of the states", "program": "our DFT code", "known_error": "In our tests on 61 crystals, our DFT code and VASP agreed within 0.05 eV on a centre and 1 point on a share nine times in ten, but another choice of orbitals often changes a share by 10 to 60% of itself, and typically moves a centre by 0.1 eV, or by 0.3 for an early metal's d and 0.7 for a metal's p."}, "notes": ["Our DFT code projects the states on free atoms' orbitals, made orthogonal by Löwdin's method, and our own script averages over energy, so counts and shares are approximate.", "A shell's centre is the mean energy of the middle 80% of its filled states, over all its element's atoms, and its marks are the means around their 10% and 90% points. Its count includes its share of the bonds, so a formally empty shell has one too.", "What a shell has below the lowest energy that is counted, as in the 2s bands of N, O and F, is left out, so its count can be short.", "Energies are from the valence-band top, and states are counted down to −12 eV. A shell may have gaps between its marks, so its centre is a mean and needn't be a level. Weight in a distant band can pull a mark far out, and the centre too.", "The shares of the highest filled and the lowest empty state are means over any states that are degenerate with them. Those within 0.3 eV can differ, since a flatter band nearby can outweigh that state.", "The empty d shell of Ca is projected on for the shares, and not for the counts.", "The d shell of Ca is wide enough to take in part of the neighbours' states, so its weight in the filled states can be too high.", "The remaining notes are on the crystal's structure and ground state.", "The gap of a halide in r²SCAN is typically 25 to 35% too narrow, by our tests."], "caution": "Some of these results are doubtful; see the notes after them.", "values": {"filled_shells": {"Al 3p": {"electrons_per_atom": 0.5, "centre_eV": -3.27, "lower_mark_eV": -3.9, "upper_mark_eV": -1.7}, "F 2p": {"electrons_per_atom": 5.7, "centre_eV": -1.85, "lower_mark_eV": -3.9, "upper_mark_eV": -0.4}}, "shares_within_0.3_eV_of_the_valence_band_top_percent": {"F 2p": 99, "Ca 3d": 1, "the rest": 1}, "shares_within_0.3_eV_of_the_conduction_band_bottom_percent": {"Ca 3d": 3, "Al 3p": 3, "F 2p": 3, "the rest": 92}, "shares_of_the_highest_filled_state_percent": {"F 2p": 99, "Ca 3d": 1, "the rest": 1}, "shares_of_the_lowest_empty_state_percent": {"Ca 3d": 2, "F 2p": 2, "the rest": 96}}, "structure": {"cell": {"a": 6.694, "b": 10.812, "c": 7.459, "beta": 91.68}, "sites": [["Ca", "4e", 0, 0.0345, 0.25], ["Al", "4c", 0.25, 0.25, 0], ["Al", "4e", 0, 0.3714, 0.25], ["F", "8f", 0.0374, 0.3518, 0.0103], ["F", "8f", 0.0793, 0.1218, 0.9674], ["F", "8f", 0.1915, 0.4751, 0.2866], ["F", "8f", 0.1925, 0.2387, 0.2417]], "relaxed_in": "r²SCAN", "starting_structure": "a calculated one from the Alexandria database"}, "ground_state": {"method": "r²SCAN", "program": "our DFT code", "energy_above_hull_meV_per_atom": 72, "magnetic_order": "none"}, "notes_on_the_results": {"notes": ["The rest of the states lies in shells that aren't named, such as most elements' outer s, or in no orbital, as between the atoms. At the conduction-band bottom it is so large that the named shells are a poor description. Most metals' empty p shells aren't projected on, so their neighbours' counts and shares take in part of that weight."]}, "run_times": {"this_property": ["Our DFT code, r²SCAN single point with density of states, 2 runs (22 atoms, 100 k-points, 800-point k-mesh for the density of states): 33 to 34 s each on 16 vCPUs (AMD EPYC).", "Of these, the runs added for the analysis of the shells (methods run: r²SCAN) used 8.8 vCPU-minutes.", "Of these, the runs added for the analysis of the band edges (methods run: r²SCAN) used 9.1 vCPU-minutes.", "A calculation may also rest on runs that weren't added for it."]}}